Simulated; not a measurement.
{"formula": "TaNbSi2Sb2", "space_group": "P4mm", "property": "electric field gradients and quadrupole couplings", "method": {"name": "r²SCAN", "program": "dft", "known_error": "In our tests on 74 crystals, 83 quadrupole couplings of various elements lay typically 10% from the measured ones, and within 25% four times in five, though small ones can be far off."}, "notes": ["The gradients are for atoms at rest. Vzz is the tensor's principal value of largest size. A coupling is the size of eQVzz/h, for the isotope's tabulated quadrupole moment Q (Stone, IAEA, INDC(NDS)-0833, 2021). A site's number counts its element's sites in the structure's order.", "Spin–orbit coupling is left out, which can move the gradients at and beside Ta and Sb. In our tests it moved some heavy elements' by next to nothing, and Bi's in Bi₂Se₃ by over half."], "caution": "Some of these results are doubtful; see the notes after them.", "values": {"sites": {"Ta": {"Vzz_1e21_V_per_m2": -16.3, "asymmetry": 0.0, "isotope": "181Ta", "quadrupole_coupling_size_MHz": 1246, "highest_NQR_line_MHz": 267}, "Nb": {"Vzz_1e21_V_per_m2": -5.96, "asymmetry": 0.0, "isotope": "93Nb", "quadrupole_coupling_size_MHz": 46.1, "highest_NQR_line_MHz": 7.68}, "Si": {"Vzz_1e21_V_per_m2": -4.86, "asymmetry": 0.08}, "Sb1": {"Vzz_1e21_V_per_m2": 9.24, "asymmetry": 0.0, "Vzz_axis": "along c (towards a neighbouring Ta)", "isotope": "121Sb", "quadrupole_coupling_size_MHz": 121, "highest_NQR_line_MHz": 36.4}, "Sb2": {"Vzz_1e21_V_per_m2": 9.7, "asymmetry": 0.0, "Vzz_axis": "along c (towards a neighbouring Nb)", "isotope": "121Sb", "quadrupole_coupling_size_MHz": 127, "highest_NQR_line_MHz": 38.2}}}, "structure": {"cell": {"a": 3.656, "c": 8.186}, "sites": [["Ta", "1a", 0, 0, 0], ["Nb", "1b", 0.5, 0.5, 0.4776], ["Si", "2c", 0.5, 0, 0.2377], ["Sb", "1a", 0, 0, 0.6217], ["Sb", "1b", 0.5, 0.5, 0.8553]], "relaxed_in": "r²SCAN", "starting_structure": "a calculated one from the Open Quantum Materials Database"}, "ground_state": {"method": "r²SCAN", "program": "dft", "energy_above_hull_meV_per_atom": 33, "magnetic_order": "none"}, "notes_on_the_results": {"notes": ["By Löwdin's projections, Sb1's p orbital along the axis of Vzz holds 1.08 electrons, and the two across it 1.12 each on average; Sb2's p orbital along the axis of Vzz holds 1.09 electrons, and the two across it 1.14 each on average. These counts move charge from anions to cations, so they compare only between sites with like neighbours, and to about 0.03 electron. In our tests an imbalance of under 0.2 electron followed the gradient poorly.", "At Ta, Nb and Si, a coarser mesh of k-points may change the gradient by up to a quarter, or by 0.04 × 10²¹ V/m² where it is small."]}, "run_times": {"this_property": ["r²SCAN single point with electric field gradients (6 atoms, 3,388 k-points): 7 s on 16 vCPUs (AMD EPYC).", "r²SCAN single point with electric field gradients (6 atoms, 1,690 k-points): 39 s on 4 vCPUs (Intel Xeon).", "r²SCAN single point (6 atoms, 768 k-points): 27 s on 4 vCPUs (Intel Xeon).", "Together these used 6.3 vCPU-minutes."]}}